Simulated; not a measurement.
{"material": "Al₀.₀₆₂₅Ga₀.₉₃₇₅N/In₀.₂₅Al₀.₇₅N on GaN(10−10)", "family": "junctions of wurtzite nitrides and oxides", "design": {"substrate": "GaN", "face": "10-10", "first": "Al0.0625Ga0.9375N", "second": "In0.25Al0.75N"}, "junction": "Al₀.₀₆₂₅Ga₀.₉₃₇₅N/In₀.₂₅Al₀.₇₅N on GaN(10−10)", "substrate": "GaN", "face": "10-10", "method": "VASP 6.6.1, with our DFT code for larger cells. Each layer is strained to the substrate's lattice and relaxed in r²SCAN+rVV10. Its band edges are HSE06's, plus the shift that spin–orbit coupling gives the valence edge in r²SCAN. A superlattice of the two, relaxed in r²SCAN, lines them up. An alloy's conduction edge is the centre of its lowest unfolded valley. For the second layer, our DFT code then relaxed the small cell and several random ones of 256 atoms in r²SCAN+rVV10, under the same strain, and calculated their levels in HSE06. The random cells' mean edges take the place of the small cell's. They are lined up with that cell by the mean potential at their atoms. The two programs' energies are matched at the small cell's highest filled and lowest empty levels, and our DFT code's unfolded weights are scaled to match VASP's in the small cell. The superlattice, the spin–orbit shift and the structures that are shown are the small cell's.", "check_against_measurements": {"summary": "Against ten measured wurtzite junctions, all with GaN or ZnO as one side, changes in the barrier for holes were worse than predicting none. That comes from ScAlN on GaN, which missed a second-hand value (Jin et al., 2020, as quoted by Lonergan et al., 2026) by 0.79 eV. Our DFT code gives the same barrier within 0.01, and the cause is unchecked. Scandium was left out of these rules after that was seen. The other nine missed by 0.07 on average, where their measured barriers average only 0.11 and none is over 0.25, so they miss the bar too. Of four barriers for electrons, two came out at about half the measured value, and one at over twice it. Larger barriers are unchecked, and the gaps weren't scored.", "properties": {"barrier for electrons": {"bar": "missed, with only four measured junctions against the six needed, which were 0.18 eV off on barriers that average 0.33", "least_change_taken_as_resolved": "0.35 eV"}, "barrier for holes": {"bar": "missed, with an error in a change of 0.25 eV, or 0.09 without one junction with scandium, where predicting no change has 0.17 and the bar is half of that", "least_change_taken_as_resolved": "0.35 eV"}}, "failed": {"barrier for holes, counting one junction with scandium, which was then left out of the family": "an error in a change of 0.25 eV, against a bar of 0.09 and 0.17 for predicting no change"}}, "limits": "The atoms are at rest and the interfaces abrupt. Each layer is taken as coherent and uniform, whether or not it could be grown so. This method's gaps are mostly too small, by up to about 0.3 eV in cubic III–V compounds, 0.5 in cubic II–VI ones and 0.9 in ZnO, so it can close a narrow gap that is really open. In the second layer, the small cell lines indium up in a chain, which tends to lift and split its top valence levels. That is why the edges are from larger cells. The splitting and the structures that are shown, the superlattice's too, have the chain, and aren't the random alloy's. The random cells' standard errors are only from the scatter between them, and their edges aren't known to have converged with their size. In the second layer, the highest level of some random cells is a tail state with little of Γ's weight, and their band itself lies lower. The alloy of the first layer has only its small cell. An alloy's small cell can split its top valence bands without any strain, which lifts its valence edge. The small cell also mixes the valleys, so the conduction edge can lie 0.3 eV or more above the cell's lowest level, and is then uncertain by about 0.1. The check against measurements was made without the larger cells, so it doesn't test that step.", "definition": "A barrier is the step in energy that a carrier meets in passing from the first layer into the second, as the mean of the superlattice's two interfaces. For electrons it is the second layer's conduction edge less the first's, and for holes the first layer's valence edge less the second's.", "barriers_eV": {"HSE06": {"electrons": -0.067, "holes": 0.268}, "HSE06 with spin–orbit coupling": {"electrons": -0.067, "holes": 0.27}}, "alignment_as_calculated": "of type II, with electrons in the second layer and holes in the first, whose edges lie 3.26 eV apart, though its smaller barrier is near enough to zero for the method's error to change the type", "first_layer": {"material": "Al0.0625Ga0.9375N", "cell": "one special quasirandom structure of 32 atoms", "unstrained_a_by_Vegards_law_A": 3.177, "mean_strain_in_plane_percent": 0.2, "strain_along_growth_axis_percent": -0.16, "mean_tensile_stress_in_plane_GPa": 0.8, "mean_bond_lengths_A": {"Al–N": 1.897, "Ga–N": 1.948}, "band_gap_eV": {"HSE06": 3.323, "HSE06 with spin–orbit coupling": 3.323}, "HSE06_valleys_above_conduction_edge_eV": {"Γ": [0.0], "U": [2.1, 2.09, 2.1], "K": [2.95], "M": [3.07, 3.01, 3.07]}, "r2SCAN_splitting_of_top_two_valence_bands_by_strain_and_the_cells_low_symmetry_eV": 0.019, "structure_before_relaxing": {"cell_A": [[10.362, 0.0, 0.0], [0.0, 6.364, 0.0], [0.0, -3.182, 5.496]], "symbols": ["Al", "N", "Ga", "N", "Ga", "N", "Ga", "N", "Ga", "N", "Ga", "N", "Ga", "N", "Ga", "N", "Ga", "N", "Ga", "N", "Ga", "N", "Ga", "N", "Ga", "N", "Ga", "N", "Ga", "N", "Ga", "N"], "positions_A": [[1.295, 0.0, 1.832], [3.238, 0.0, 1.832], [3.886, 1.591, 0.916], [0.648, 1.591, 0.916], [1.295, -1.591, 4.58], [3.238, -1.591, 4.58], [3.886, 0.0, 3.664], [0.648, 0.0, 3.664], [1.295, 3.182, 1.832], [3.238, 3.182, 1.832], [3.886, 4.773, 0.916], [0.648, 4.773, 0.916], [1.295, 1.591, 4.58], [3.238, 1.591, 4.58], [3.886, 3.182, 3.664], [0.648, 3.182, 3.664], [6.476, 0.0, 1.832], [8.419, 0.0, 1.832], [9.067, 1.591, 0.916], [5.829, 1.591, 0.916], [6.476, -1.591, 4.58], [8.419, -1.591, 4.58], [9.067, 0.0, 3.664], [5.829, 0.0, 3.664], [6.476, 3.182, 1.832], [8.419, 3.182, 1.832], [9.067, 4.773, 0.916], [5.829, 4.773, 0.916], [6.476, 1.591, 4.58], [8.419, 1.591, 4.58], [9.067, 3.182, 3.664], [5.829, 3.182, 3.664]]}, "structure_after_relaxing": {"cell_A": [[10.362, 0.0, 0.0], [0.0, 6.364, 0.0], [0.0, -3.182, 5.494]], "symbols": ["Al", "N", "Ga", "N", "Ga", "N", "Ga", "N", "Ga", "N", "Ga", "N", "Ga", "N", "Ga", "N", "Ga", "N", "Ga", "N", "Ga", "N", "Ga", "N", "Ga", "N", "Ga", "N", "Ga", "N", "Ga", "N"], "positions_A": [[1.287, 0.0, 1.831], [3.186, -0.0, 1.83], [3.873, 1.585, 0.92], [0.671, 1.556, 0.938], [1.29, -1.59, 4.579], [3.242, -1.591, 4.577], [3.873, -0.0, 3.656], [0.671, 0.0, 3.624], [1.29, 3.182, 1.829], [3.242, 3.182, 1.83], [3.873, 4.779, 0.92], [0.671, 4.808, 0.938], [1.29, 1.59, 4.579], [3.242, 1.591, 4.577], [3.882, 3.182, 3.663], [0.65, 3.182, 3.664], [6.473, 0.0, 1.831], [8.422, -0.0, 1.83], [9.073, 1.588, 0.918], [5.827, 1.589, 0.919], [6.472, -1.589, 4.579], [8.428, -1.588, 4.579], [9.073, -0.0, 3.661], [5.827, 0.0, 3.662], [6.472, 3.182, 1.829], [8.428, 3.182, 1.826], [9.073, 4.776, 0.918], [5.827, 4.775, 0.919], [6.472, 1.589, 4.579], [8.428, 1.588, 4.579], [9.063, 3.182, 3.663], [5.836, 3.182, 3.664]]}}, "second_layer": {"material": "In0.25Al0.75N", "cell": "one special quasirandom structure of 32 atoms, and 12 random cells of 256 for its edges", "unstrained_a_by_Vegards_law_A": 3.212, "mean_strain_in_plane_percent": -0.22, "strain_along_growth_axis_percent": 0.11, "mean_tensile_stress_in_plane_GPa": -1.5, "mean_bond_lengths_A": {"Al–N": 1.909, "In–N": 2.104}, "band_gap_eV": {"HSE06": 3.524, "HSE06 with spin–orbit coupling": 3.526}, "standard_errors_of_the_random_cells_mean_eV": {"valence_edge": 0.024, "conduction_edge": 0.007, "gap": 0.029}, "small_cells_HSE06_valleys_above_its_own_conduction_edge_eV": {"Γ": [0.0], "U": [1.83, 1.85, 1.82], "K": [2.3], "M": [2.63, 2.68, 2.6]}, "small_cells_r2SCAN_splitting_of_top_two_valence_bands_by_strain_and_its_low_symmetry_eV": 0.161, "small_cells_own_highest_level_above_the_valence_edge_eV": 0.029, "structure_before_relaxing": {"cell_A": [[10.362, 0.0, 0.0], [0.0, 6.364, 0.0], [0.0, -3.182, 5.571]], "symbols": ["In", "N", "Al", "N", "Al", "N", "In", "N", "Al", "N", "Al", "N", "Al", "N", "Al", "N", "Al", "N", "Al", "N", "Al", "N", "Al", "N", "In", "N", "Al", "N", "In", "N", "Al", "N"], "positions_A": [[1.295, 0.0, 1.857], [3.238, 0.0, 1.857], [3.886, 1.591, 0.928], [0.648, 1.591, 0.928], [1.295, -1.591, 4.642], [3.238, -1.591, 4.642], [3.886, 0.0, 3.714], [0.648, 0.0, 3.714], [1.295, 3.182, 1.857], [3.238, 3.182, 1.857], [3.886, 4.773, 0.928], [0.648, 4.773, 0.928], [1.295, 1.591, 4.642], [3.238, 1.591, 4.642], [3.886, 3.182, 3.714], [0.648, 3.182, 3.714], [6.476, 0.0, 1.857], [8.419, 0.0, 1.857], [9.067, 1.591, 0.928], [5.829, 1.591, 0.928], [6.476, -1.591, 4.642], [8.419, -1.591, 4.642], [9.067, 0.0, 3.714], [5.829, 0.0, 3.714], [6.476, 3.182, 1.857], [8.419, 3.182, 1.857], [9.067, 4.773, 0.928], [5.829, 4.773, 0.928], [6.476, 1.591, 4.642], [8.419, 1.591, 4.642], [9.067, 3.182, 3.714], [5.829, 3.182, 3.714]]}, "structure_after_relaxing": {"cell_A": [[10.362, 0.0, 0.0], [0.0, 6.364, 0.0], [0.0, -3.182, 5.57]], "symbols": ["In", "N", "Al", "N", "Al", "N", "In", "N", "Al", "N", "Al", "N", "Al", "N", "Al", "N", "Al", "N", "Al", "N", "Al", "N", "Al", "N", "In", "N", "Al", "N", "In", "N", "Al", "N"], "positions_A": [[1.255, 0.014, 1.86], [3.345, 0.016, 1.731], [3.875, 1.579, 0.898], [0.574, 1.717, 0.847], [1.238, -1.595, 4.665], [3.118, -1.695, 4.738], [3.915, -0.019, 3.738], [0.593, -0.018, 3.856], [1.275, 3.171, 1.835], [3.229, 3.169, 1.852], [3.824, 4.784, 0.921], [0.631, 4.644, 0.866], [1.231, 1.583, 4.659], [3.141, 1.693, 4.72], [3.747, 3.198, 3.743], [0.698, 3.186, 3.698], [6.502, -0.002, 1.817], [8.469, -0.012, 1.832], [9.065, 1.594, 0.904], [5.807, 1.482, 0.833], [6.501, -1.614, 4.639], [8.436, -1.631, 4.639], [9.054, -0.028, 3.72], [6.047, -0.114, 3.628], [6.462, 3.19, 1.885], [8.602, 3.18, 1.874], [9.128, 4.754, 0.923], [5.699, 4.904, 0.992], [6.528, 1.65, 4.654], [8.653, 1.604, 4.641], [9.16, 3.189, 3.708], [5.63, 3.338, 3.799]]}}, "superlattice_before_relaxing": {"cell_A": [[10.362, 0.0, 0.0], [0.0, 6.364, 0.0], [0.0, 0.0, 22.128]], "symbols": ["Al", "N", "Ga", "N", "Ga", "N", "Ga", "N", "Ga", "N", "Ga", "N", "Ga", "N", "Ga", "N", "Ga", "N", "Ga", "N", "Ga", "N", "Ga", "N", "Ga", "N", "Ga", "N", "Ga", "N", "Ga", "N", "Al", "N", "Ga", "N", "Ga", "N", "Ga", "N", "Ga", "N", "Ga", "N", "Ga", "N", "Ga", "N", "Ga", "N", "Ga", "N", "Ga", "N", "Ga", "N", "Ga", "N", "Ga", "N", "Ga", "N", "Ga", "N", "In", "N", "Al", "N", "Al", "N", "In", "N", "Al", "N", "Al", "N", "Al", "N", "Al", "N", "Al", "N", "Al", "N", "Al", "N", "Al", "N", "In", "N", "Al", "N", "In", "N", "Al", "N", "In", "N", "Al", "N", "Al", "N", "In", "N", "Al", "N", "Al", "N", "Al", "N", "Al", "N", "Al", "N", "Al", "N", "Al", "N", "Al", "N", "In", "N", "Al", "N", "In", "N", "Al", "N"], "positions_A": [[1.287, -0.0, 1.831], [3.186, -0.0, 1.83], [3.873, 1.585, 0.92], [0.671, 1.556, 0.938], [1.29, 4.774, 4.579], [3.242, 4.773, 4.577], [3.873, -0.0, 3.656], [0.671, 0.0, 3.624], [1.29, 3.182, 1.829], [3.242, 3.182, 1.83], [3.873, 4.779, 0.92], [0.671, 4.808, 0.938], [1.29, 1.59, 4.579], [3.242, 1.591, 4.577], [3.882, 3.182, 3.663], [0.65, 3.182, 3.664], [6.473, 0.0, 1.831], [8.422, 6.364, 1.83], [9.073, 1.588, 0.918], [5.827, 1.589, 0.919], [6.472, 4.775, 4.579], [8.428, 4.776, 4.579], [9.073, 6.364, 3.661], [5.827, -0.0, 3.662], [6.472, 3.182, 1.829], [8.428, 3.182, 1.826], [9.073, 4.776, 0.918], [5.827, 4.775, 0.919], [6.472, 1.589, 4.579], [8.428, 1.588, 4.579], [9.063, 3.182, 3.663], [5.836, 3.182, 3.664], [1.287, 3.182, 7.325], [3.186, 3.182, 7.324], [3.873, 4.767, 6.414], [0.671, 4.738, 6.432], [1.29, 1.592, 10.073], [3.242, 1.591, 10.071], [3.873, 3.182, 9.15], [0.671, 3.182, 9.118], [1.29, 0.0, 7.324], [3.242, 0.0, 7.324], [3.873, 1.597, 6.414], [0.671, 1.626, 6.432], [1.29, 4.772, 10.073], [3.242, 4.773, 10.071], [3.882, 0.0, 9.157], [0.65, -0.0, 9.158], [6.473, 3.182, 7.325], [8.422, 3.182, 7.324], [9.073, 4.77, 6.412], [5.827, 4.771, 6.413], [6.472, 1.593, 10.073], [8.428, 1.594, 10.073], [9.073, 3.182, 9.155], [5.827, 3.182, 9.156], [6.472, 0.0, 7.323], [8.428, 0.0, 7.321], [9.073, 1.594, 6.412], [5.827, 1.593, 6.413], [6.472, 4.771, 10.073], [8.428, 4.77, 10.073], [9.063, 6.364, 9.158], [5.836, 0.0, 9.159], [1.255, 0.014, 12.848], [3.345, 0.016, 12.719], [3.875, 1.579, 11.886], [0.574, 1.717, 11.835], [1.238, 4.769, 15.653], [3.118, 4.669, 15.726], [3.915, 6.345, 14.726], [0.593, 6.346, 14.845], [1.275, 3.171, 12.823], [3.229, 3.169, 12.84], [3.824, 4.784, 11.909], [0.631, 4.644, 11.854], [1.231, 1.583, 15.647], [3.141, 1.693, 15.708], [3.747, 3.198, 14.732], [0.698, 3.186, 14.686], [6.502, 6.362, 12.805], [8.469, 6.352, 12.821], [9.065, 1.594, 11.893], [5.807, 1.482, 11.822], [6.501, 4.75, 15.628], [8.436, 4.733, 15.627], [9.054, 6.336, 14.708], [6.047, 6.25, 14.617], [6.462, 3.19, 12.874], [8.602, 3.18, 12.863], [9.128, 4.754, 11.912], [5.699, 4.904, 11.98], [6.528, 1.65, 15.643], [8.653, 1.604, 15.629], [9.16, 3.189, 14.697], [5.63, 3.338, 14.787], [1.255, 3.196, 18.418], [3.345, 3.198, 18.289], [3.875, 4.761, 17.456], [0.574, 4.899, 17.405], [1.238, 1.587, 21.223], [3.118, 1.487, 21.296], [3.915, 3.163, 20.296], [0.593, 3.164, 20.415], [1.275, 6.353, 18.393], [3.229, 6.351, 18.41], [3.824, 1.602, 17.479], [0.631, 1.462, 17.424], [1.231, 4.765, 21.217], [3.141, 4.875, 21.278], [3.747, 0.016, 20.301], [0.698, 0.004, 20.256], [6.502, 3.18, 18.375], [8.469, 3.17, 18.391], [9.065, 4.776, 17.462], [5.807, 4.664, 17.391], [6.501, 1.568, 21.198], [8.436, 1.551, 21.197], [9.054, 3.154, 20.278], [6.047, 3.068, 20.186], [6.462, 0.008, 18.443], [8.602, 6.362, 18.432], [9.128, 1.572, 17.481], [5.699, 1.722, 17.55], [6.528, 4.832, 21.212], [8.653, 4.786, 21.199], [9.16, 0.007, 20.266], [5.63, 0.156, 20.357]]}, "superlattice_after_relaxing": {"cell_A": [[10.362, 0.0, 0.0], [0.0, 6.364, 0.0], [0.0, 0.0, 22.128]], "symbols": ["Al", "N", "Ga", "N", "Ga", "N", "Ga", "N", "Ga", "N", "Ga", "N", "Ga", "N", "Ga", "N", "Ga", "N", "Ga", "N", "Ga", "N", "Ga", "N", "Ga", "N", "Ga", "N", "Ga", "N", "Ga", "N", "Al", "N", "Ga", "N", "Ga", "N", "Ga", "N", "Ga", "N", "Ga", "N", "Ga", "N", "Ga", "N", "Ga", "N", "Ga", "N", "Ga", "N", "Ga", "N", "Ga", "N", "Ga", "N", "Ga", "N", "Ga", "N", "In", "N", "Al", "N", "Al", "N", "In", "N", "Al", "N", "Al", "N", "Al", "N", "Al", "N", "Al", "N", "Al", "N", "Al", "N", "Al", "N", "In", "N", "Al", "N", "In", "N", "Al", "N", "In", "N", "Al", "N", "Al", "N", "In", "N", "Al", "N", "Al", "N", "Al", "N", "Al", "N", "Al", "N", "Al", "N", "Al", "N", "Al", "N", "In", "N", "Al", "N", "In", "N", "Al", "N"], "positions_A": [[1.278, 0.011, 1.839], [3.172, 0.024, 1.875], [3.862, 1.564, 0.907], [0.652, 1.533, 0.901], [1.283, 4.774, 4.569], [3.237, 4.771, 4.585], [3.869, 0.007, 3.682], [0.657, 0.002, 3.623], [1.279, 3.168, 1.801], [3.229, 3.168, 1.821], [3.804, 4.808, 0.945], [0.704, 4.827, 0.918], [1.282, 1.59, 4.574], [3.233, 1.597, 4.595], [3.873, 3.179, 3.664], [0.645, 3.181, 3.644], [6.454, 0.034, 1.86], [8.41, 6.362, 1.803], [9.058, 1.58, 0.862], [5.847, 1.615, 0.855], [6.467, 4.776, 4.582], [8.425, 4.774, 4.577], [9.063, 6.366, 3.65], [5.825, 0.02, 3.69], [6.459, 3.173, 1.861], [8.426, 3.186, 1.786], [9.118, 4.783, 0.892], [5.748, 4.781, 1.08], [6.472, 1.596, 4.607], [8.429, 1.592, 4.581], [9.058, 3.182, 3.646], [5.83, 3.171, 3.689], [1.285, 3.182, 7.307], [3.185, 3.184, 7.333], [3.869, 4.769, 6.426], [0.668, 4.741, 6.423], [1.292, 1.624, 10.065], [3.254, 1.607, 10.117], [3.872, 3.181, 9.157], [0.663, 3.179, 9.076], [1.283, -0.001, 7.334], [3.236, -0.0, 7.348], [3.867, 1.596, 6.431], [0.668, 1.622, 6.427], [1.29, 4.737, 10.059], [3.248, 4.756, 10.109], [3.875, -0.0, 9.19], [0.657, -0.0, 9.184], [6.472, 3.183, 7.335], [8.42, 3.182, 7.35], [9.071, 4.77, 6.423], [5.826, 4.77, 6.415], [6.471, 1.573, 10.074], [8.434, 1.597, 10.163], [9.069, 3.179, 9.192], [5.833, 3.178, 9.168], [6.474, 0.002, 7.317], [8.435, -0.0, 7.354], [9.073, 1.594, 6.427], [5.823, 1.597, 6.428], [6.475, 4.79, 10.048], [8.436, 4.764, 10.156], [9.063, 6.364, 9.21], [5.834, 0.005, 9.13], [1.252, -0.005, 12.83], [3.347, -0.003, 12.659], [3.888, 1.602, 11.895], [0.59, 1.737, 11.872], [1.249, 4.768, 15.659], [3.129, 4.672, 15.715], [3.91, 6.34, 14.685], [0.611, 6.345, 14.844], [1.287, 3.182, 12.846], [3.244, 3.183, 12.846], [3.887, 4.762, 11.881], [0.59, 4.62, 11.865], [1.244, 1.585, 15.647], [3.156, 1.688, 15.691], [3.764, 3.2, 14.729], [0.704, 3.189, 14.7], [6.522, 6.339, 12.778], [8.483, 6.357, 12.847], [9.079, 1.607, 11.95], [5.783, 1.463, 11.888], [6.508, 4.743, 15.621], [8.443, 4.736, 15.629], [9.068, 6.335, 14.716], [6.041, 6.222, 14.587], [6.47, 3.207, 12.839], [8.6, 3.18, 12.905], [9.082, 4.748, 11.942], [5.773, 4.904, 11.833], [6.525, 1.628, 15.615], [8.654, 1.598, 15.628], [9.163, 3.189, 14.715], [5.646, 3.334, 14.766], [1.252, 3.195, 18.448], [3.342, 3.196, 18.276], [3.881, 4.759, 17.444], [0.583, 4.893, 17.411], [1.235, 1.554, 21.23], [3.105, 1.474, 21.245], [3.915, 3.165, 20.287], [0.591, 3.165, 20.47], [1.283, 6.354, 18.383], [3.24, 6.351, 18.393], [3.833, 1.602, 17.465], [0.638, 1.469, 17.425], [1.231, 4.8, 21.224], [3.135, 4.891, 21.235], [3.761, 0.017, 20.274], [0.69, 0.005, 20.23], [6.506, 3.178, 18.363], [8.478, 3.169, 18.371], [9.07, 4.776, 17.452], [5.811, 4.665, 17.386], [6.505, 1.59, 21.194], [8.427, 1.55, 21.109], [9.052, 3.158, 20.247], [6.041, 3.077, 20.174], [6.461, 0.002, 18.461], [8.598, 6.362, 18.398], [9.131, 1.571, 17.467], [5.71, 1.712, 17.538], [6.522, 4.812, 21.259], [8.64, 4.794, 21.115], [9.156, 0.009, 20.214], [5.639, 0.147, 20.395]]}, "run_times": ["r²SCAN+rVV10 relaxation of the 32-atom cell in our DFT code (32 atoms): 21 s on 16 vCPUs (Intel Xeon).", "HSE06 levels of the 32-atom cell in our DFT code (32 atoms): 22 s on 16 vCPUs (AMD EPYC).", "r²SCAN+rVV10 relaxation of a random cell of 256 atoms in our DFT code, 12 runs (256 atoms): 92 to 314 s each on 32 vCPUs (AMD EPYC, Intel Xeon).", "HSE06 levels of a random cell of 256 atoms in our DFT code, 6 runs (256 atoms): 90 to 225 s each on 32 vCPUs (AMD EPYC, Intel Xeon).", "HSE06 levels of a random cell of 256 atoms in our DFT code, 6 runs (256 atoms): 13 to 20 s each on one H100."]}